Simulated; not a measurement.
{"formula": "Li4FeN2", "space_group": "P-1", "property": "refractive index and optical absorption", "method": {"name": "r²SCAN by independent particles, moved to HSE06's gap, without excitons, local fields, phonons or spin–orbit coupling", "program": "dft", "known_error": "We have no test on magnets, and in our tests on 54 other crystals with direct gaps over 1.2 eV, it missed the refractive index measured below the gap by 3% on average."}, "notes": ["HSE06 can open a false gap in a magnetic chalcogenide, pnictide or intermetallic compound of V, Cr, Fe, Co or Ni that is really a metal, or make a real gap far too wide: in one of our tests three times the measured one.", "The onsets share the error of HSE06's gap. In our tests on 44 magnetic insulators of 3d metals, HSE06 missed the measured gap, mostly an edge of absorption, by 0.7 eV on average, and was usually too wide.", "The remaining notes are on the crystal's structure and ground state.", "r²SCAN can choose the wrong magnetic order, or give one to a crystal that really has none.", "r²SCAN puts the magnetic metals Cr, Fe and Co too low in energy beside many of their compounds, so this crystal's energy above the hull may be too high."], "caution": "Some of these results are doubtful; see the notes after them.", "structure": {"cell": {"a": 5.162, "b": 5.766, "c": 6.701, "alpha": 90.11, "beta": 110.13, "gamma": 114.69}, "sites": [["Li", "2i", 0.0344, 0.1337, 0.1391], ["Li", "2i", 0.0845, 0.1607, 0.6396], ["Li", "2i", 0.1736, 0.5685, 0.4123], ["Li", "2i", 0.2205, 0.6109, 0.9398], ["Fe", "2i", 0.4838, 0.9966, 0.3214], ["N", "2i", 0.0973, 0.7757, 0.1536], ["N", "2i", 0.1396, 0.792, 0.6614]], "relaxed_in": "r²SCAN", "starting_structure": "a calculated one from the Materials Project"}, "values": {"refractive_index_at_long_wavelengths": 2.44, "electronic_permittivity": 6.04, "refractive_index_at_589_nm": 3.0, "refractive_index_at_589_nm_by_polarisation": {"at 7° from c": 2.46, "at 10° from b": 2.92, "nearly perpendicular to the bc plane": 3.6}, "birefringence_at_long_wavelengths": 0.641, "birefringence_at_589_nm": 1.134, "abbe_number": null, "onset_of_direct_absorption_at_1_per_μm_eV": 1.72, "onset_above_band_gap_eV": 0.07, "onset_of_direct_absorption_at_10_per_μm_eV": 2.04, "direct_absorption_at_589_nm_per_μm": 16, "efficiency_of_an_ideal_solar_cell_0.5_μm_thick_by_direct_absorption_percent": 27.3}, "ground_state": {"method": "r²SCAN", "program": "dft", "energy_above_hull_meV_per_atom": 103, "magnetic_order": "antiferromagnetic", "kind_of_order_is_decided_in_this_method": false}, "notes_on_the_results": {"notes": ["Every transition is moved up by 0.84 eV, which makes the least direct gap 1.66 eV, as in HSE06. That is also its band gap, to within 0.02 eV.", "The transition across r²SCAN's least direct gap is forbidden or nearly so: its Kane energy 2|p|²/m is under 0.01 eV. No transition at that point up to 3.0 eV higher has a mean Kane energy of 1 eV.", "Some polarisation reaches 1 per μm at 1.71 eV, and at 1.84 eV all of them do, a spread of 0.13 eV. The first polarisation lies at 27° from a and the last at 12° from c, 83° apart.", "Up to 9 eV, the mean ε₂, smoothed by 0.1 eV, has peaks of 4.2 at 2.2 eV, 7.0 at 3.6 eV and 6.9 at 4.9 eV.", "Light of 589 nm lies above the direct gap, so the index there is the real part of a complex one, which we haven't tested and which can change fast with the wavelength. The mean index doesn't rise from 656 nm to 486, where it is 3.00 and 2.57, so it has no Abbe number.", "The mean indices, the absorption, its onsets and the efficiency are from n and k averaged over the three principal polarisations, whose permittivities are the eigenvalues of the complex tensor. The electronic permittivity is the mean of those eigenvalues in the static limit, and so needn't be the mean index squared. At 589 nm the three polarisations have indices of 2.47, 2.93 and 3.60, and coefficients 4πk/λ of 4.1, 9.9 and 33 per μm. The onsets that are given for single polarisations are for linear ones, which needn't be these. Where the polarisations differ much, a real film or powder can be far from their mean, depending on its grains' size and orientation.", "Sunlight (AM1.5G) offers 24.1 mA/cm² above the band gap of 1.65 eV, of which a film 500 nm thick on a mirror, with no reflection at its front, absorbs 22.0. With only the radiative loss of a perfect absorber with that gap, a film's efficiency would be 27.3%. That is as uncertain as the absorption near the edge.", "The shift exceeds the gap that it corrects, so the strength of the absorption near the edge is uncertain. Where that absorption is strong, the index is uncertain too, even at long wavelengths. In a magnet one shift for all transitions is crude, and those within an ion's own shell, which colour many such crystals, are missing.", "The remaining notes are on the crystal's structure and ground state.", "The crystal's relaxation began in space group Immm with 7 atoms in the primitive cell, and didn't keep that symmetry.", "The magnetic order is undecided, since the orders that were compared may have ended in different structures or states.", "Against the structure on which the magnetic orders were first compared, the lowest one's relaxation strains the crystal by up to 16.2% and shifts atoms by up to 1.39 Å.", "Without a U, the gap in r²SCAN of a compound with moments on an open d shell can be several times too narrow."]}, "run_times": {"this_property": ["HSE06 single point with band energies (28 atoms, 24 k-points, bands at 6 k-points, spin-polarised): 8.5 min on 16 vCPUs (Intel Xeon).", "PBEsol+U single point (28 atoms, 8 k-points, spin-polarised): 13 s on 4 vCPUs (Intel Xeon).", "PBEsol+U single point (28 atoms, 8 k-points, spin-polarised): 10 s on 16 vCPUs (Intel Xeon).", "PBEsol+U search for the lowest filling of the orbitals (28 atoms, 8 k-points, spin-polarised, light settings): 37 s on 4 vCPUs (Intel Xeon).", "HSE06 single point with band energies (28 atoms, 24 k-points, bands at 6 k-points, spin-polarised): 11 min on 16 vCPUs (Intel Xeon).", "r²SCAN single point with independent-particle optics, 2 runs (28 atoms, 120 k-points, spin-polarised): 6.6 min (1 k-point for the optics, 55 empty bands) and 85 min (96 empty bands, k·p interpolation between the k-points) on 4 vCPUs (Intel Xeon).", "Together these used 11 vCPU-hours."]}}